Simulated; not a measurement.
{"formula": "NdPO4", "space_group": "P2_1/c", "property": "the electronic and static permittivities, Born charges and optical vibrations at Γ", "method": {"name": "the dielectric response, starting from the crystal as relaxed in PBEsol", "program": "our DFT code", "run_in": "PBEsol", "as_run": ["Our DFT code calculated the response to a field and the vibrations at Γ by perturbation theory in PBEsol, for the relaxed crystal."], "by_quantity": ["birefringence: PBEsol, of the electrons alone, at long wavelengths; in size", "refractive index: PBEsol, of the electrons alone, at long wavelengths"], "in_general": "Perturbation theory gives the electronic permittivity and, except in most magnets, the Born charges. Where it can't take the ground state's functional, another stands in. Harmonic vibrations give the ions' part. Against measurements, r²SCAN's electronic permittivity was typically 5% off (HSE06's 2%), at worst 31% high or 66% low, and the top frequency 3%. Across 120 crystals, r²SCAN's static permittivity was typically 4% off below 20, and 21% above. Our DFT code gives the electrons' response and force constants. A repeat uses VASP. Our own scripts take slopes where runs give only forces or Berry phases, impose symmetry and sum rules, find the modes, and apply Gonze and Lee's formulas.", "caveats": ["Our PAW files hold the 4f electrons of Nd in the core, as those of a trivalent ion, so its 4f moments and levels are left out unless a method treats that shell by name."]}, "notes": ["Our DFT code calculated the response to a field and the vibrations at Γ by perturbation theory in PBEsol, for the relaxed crystal."], "structure": {"cell": {"a": 6.378, "b": 6.963, "c": 8.11, "beta": 126.02}, "sites": [["Nd", "4e", 0.1832, 0.1571, 0.2825], ["P", "4e", 0.3094, 0.662, 0.1969], ["O", "4e", 0.115, 0.6669, 0.6176], ["O", "4e", 0.1896, 0.5036, 0.251], ["O", "4e", 0.3377, 0.6042, 0.0266], ["O", "4e", 0.4111, 0.2124, 0.1238]], "relaxed_in": "PBEsol", "starting_structure": "a measured one from the Crystallography Open Database"}, "values": {"electronic_permittivity": 3.58, "static_permittivity": 11.4, "refractive_index": 1.891, "birefringence": 0.079, "lowest_optical_vibration_at_Γ_in_cm⁻¹": 86, "highest_vibration_at_Γ_without_the_longitudinal_shift_in_cm⁻¹": 1075, "highest_vibration_at_Γ_with_the_longitudinal_shift_in_cm⁻¹": 1150}, "notes_on_the_results": {"notes": ["Electronic permittivity ε∞, with the ions held: 3.47 along b, and from 3.48 to 3.78 in the plane of a and c, with a mean of 3.58. Well below the gap and above the vibrations, the mean gives a refractive index of 1.891, and the birefringence is 0.079.", "Born charges in e, as means over directions: Nd +4.13, P +3.59 (principal values +3.24, +3.35 and +4.17), O1 −1.95 (principal values −2.59, −1.75 and −1.52), O2 −1.94 (principal values −2.87, −1.92 and −1.03), O3 −1.93 (principal values −2.73, −1.85 and −1.21), O4 −1.89 (principal values −2.72, −1.96 and −1.01).", "Static permittivity, with the ions free and the cell held: 10.1 along b, and from 10.7 to 13.3 in the plane of a and c, with a mean of 11.4. Of the 7.80 that the ions add to the mean, 1.38 comes from the vibration at 204 cm⁻¹ (kinetic energy 53% O and 42% Nd), 1.07 from that at 181 cm⁻¹ (69% O and 22% Nd) and 0.97 from that at 159 cm⁻¹ (73% O and 18% Nd). The lowest vibration that adds 0.1 or more is at 92 cm⁻¹ (82% Nd and 14% O), and adds 0.14. The polar vibrations' mean frequency, weighted by what each adds and taken over inverse squares, is 184 cm⁻¹.", "Optical vibrations at Γ, without the longitudinal shift, run from 86 to 1075 cm⁻¹, and number 69. The lowest one's kinetic energy is 73% Nd and 23% O, and the highest one's 58% O and 42% P. With the field that a long polar wave brings, the highest frequency in any direction is 1150 cm⁻¹."]}, "run_times": {"this_calculation": ["Our DFT code, PBEsol DFPT Γ-point phonons, permittivity and Born charges with their ground state (24 atoms, 36 k-points): 2.1 min on 16 vCPUs (AMD EPYC)."]}}